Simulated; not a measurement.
{"material": "amorphous C₆₀H₄₀ at 2.391 g/cm³", "family": "covalent amorphous films", "design": {"base": "C", "second": "H", "second_percent": 40, "third": null, "third_percent": 0, "fourth": null, "fourth_percent": 0, "packing": 95}, "nominal_atomic_percent": {"C": 60.0, "H": 40.0}, "method": "One cell of this glass, which learned potentials quenched from the melt and DFT then relaxed. One cell's values scatter about the glass's. Springs hindered gas molecules from forming while it was hot, and where there is Si they also hinder any O from bonding to C or H. The density is an input. So fast a quench leaves far more dangling bonds than a real film has, and the composition may really crystallise or unmix. VASP then calculated the cells in r²SCAN+rVV10 at one k-point, without spin. A cell counts as relaxed if no force is over 0.15 eV/Å. A learned potential proposes how the ions follow a strain or a field, and directions in which it slides are pinned. That can leave one cell's modulus a fifth too high. The moduli are Voigt's averages, an upper bound. Neighbours are counted within 0.4 Å of the sum of their covalent radii but not across four-membered rings, and their means are over the atoms other than hydrogen. The mean bond length averages each kind of bond's median, and leaves out bonds to hydrogen. The formation energy is from the elements' crystals and molecules, whose runs had their own cutoff and k-meshes, with no correction. The electrons' responses are plain r²SCAN's. The spectrum is of independent electrons on a finer mesh, with the empty bands raised by HSE06's shift. The index is at 633 nm, from ε∞ in a finite field, with that spectrum's dispersion. A defect's absorption can pull a cell's index below √ε∞.", "check_against_measurements": {"summary": "Against measurements on deposited films, at their measured densities, this method's mean error, and its root-mean-square error in a change, were: Young's modulus 15% high and 31% (9 cases, and 4 with no value); index 31% high and 76% (10 cases, and 7 with no value); dielectric constant κ 4% low and 23% (13 cases, and 1 with no value). Over amorphous materials of all sorts, they were 1% high and 2% for 50 bond lengths, and 1% high and 13% for 53 coordination numbers. The index did no better than predicting no change. No formation energy or thermal conductivity was compared.", "properties": {"Young's modulus": {"bar": "missed, with an error in a change of 31%, against a bar of 22% and 143% for predicting no change", "least_change_taken_as_resolved": "37%"}, "dielectric constant κ": {"bar": "missed, with an error in a change of 23%, against a bar of 15% and 40% for predicting no change", "least_change_taken_as_resolved": "27%"}, "mean bond length": {"bar": "missed, with an error in a change of 2.7% among films, against a bar of 2% and 22% for predicting no change", "least_change_taken_as_resolved": "4%"}, "mean coordination number": {"bar": "missed, with an error in a change of 13% (15% among films), against a bar of 10% and 69% for predicting no change", "least_change_taken_as_resolved": "17%"}}, "failed": {"refractive index": "an error in a change of 76%, against a bar of 3.5% and 18% for predicting no change"}}, "atoms_in_the_cell": {"C": 84, "H": 56}, "density_g_per_cm3": 2.391, "youngs_modulus_gpa": 349.032, "mean_coordination": 3.69, "mean_bond_length_angstrom": 1.507, "formation_energy_ev_per_atom": 0.251, "pressure_gpa": 19.687, "bulk_modulus_gpa": 230.173, "shear_modulus_gpa": 139.919, "failures": [], "structure_from_the_learned_potential": {"cubic_cell_side_angstrom": 9.045, "positions_angstrom": {"C": [[2.867, 0.832, 6.253], [7.628, 8.378, 4.749], [8.956, 0.321, 6.518], [5.623, 3.003, 1.916], [5.538, 7.971, 2.401], [6.807, 7.481, 2.424], [3.893, 8.767, 8.613], [2.557, 8.904, 0.053], [7.244, 1.385, 2.647], [1.144, 6.732, 6.867], [8.872, 8.324, 5.538], [2.076, 7.879, 0.997], [3.682, 4.915, 1.134], [7.047, 0.759, 4.893], [8.806, 1.676, 0.202], [1.302, 4.092, 1.464], [7.742, 4.082, 5.525], [0.559, 7.228, 5.641], [7.768, 3.721, 3.036], [0.706, 2.18, 8.133], [8.688, 6.551, 3.51], [4.202, 0.672, 5.568], [8.472, 3.804, 6.681], [3.598, 6.982, 6.245], [2.464, 6.071, 6.671], [4.526, 7.279, 1.502], [0.818, 1.012, 1.24], [2.223, 1.262, 0.619], [6.214, 1.04, 3.685], [4.848, 5.777, 1.588], [3.133, 7.649, 2.021], [5.191, 0.546, 6.703], [6.959, 5.345, 5.586], [1.889, 1.425, 3.457], [2.589, 4.675, 2.148], [5.636, 4.448, 7.519], [2.012, 1.928, 8.363], [7.905, 2.837, 0.678], [1.085, 4.753, 0.176], [5.48, 6.832, 7.966], [4.436, 7.454, 8.89], [4.517, 8.566, 4.64], [2.993, 2.319, 2.977], [7.165, 6.721, 1.193], [0.81, 8.51, 1.511], [4.845, 4.501, 4.892], [5.378, 1.665, 8.931], [3.521, 7.447, 4.8], [0.116, 2.621, 6.854], [9.031, 1.647, 5.9], [7.778, 3.218, 4.442], [8.908, 5.715, 2.416], [8.228, 1.794, 4.676], [8.548, 1.365, 3.253], [3.382, 1.764, 1.568], [6.424, 0.676, 0.337], [2.669, 3.81, 3.374], [0.252, 6.613, 7.881], [6.156, 5.556, 8.414], [6.167, 5.558, 0.868], [7.748, 7.586, 3.481], [0.679, 1.441, 2.638], [4.645, 2.497, 0.941], [4.431, 0.933, 7.99], [1.179, 4.041, 3.804], [6.564, 1.069, 6.354], [5.532, 5.13, 6.141], [3.933, 3.699, 0.276], [4.999, 6.51, 6.539], [5.129, 9.042, 3.332], [7.603, 0.376, 7.233], [0.483, 6.26, 4.623], [1.225, 5.141, 4.74], [2.757, 3.566, 5.878], [3.385, 4.239, 4.721], [0.253, 5.803, 0.035], [3.729, 3.049, 6.891], [7.769, 0.631, 8.706], [8.493, 6.113, 1.178], [3.192, 1.752, 7.435], [0.298, 4.33, 2.625], [2.309, 4.968, 5.665], [4.272, 4.029, 7.908], [7.092, 2.757, 2.006]], "H": [[1.565, 1.707, 4.435], [1.857, 6.966, 0.47], [3.799, 0.799, 1.765], [7.266, 8.385, 7.202], [3.13, 5.54, 0.434], [1.972, 2.881, 5.657], [7.225, 2.981, 8.901], [5.23, 3.62, 2.703], [0.787, 3.202, 4.357], [6.613, 2.153, 6.434], [1.848, 8.813, 8.258], [7.19, 4.64, 3.035], [5.875, 2.385, 8.305], [2.663, 5.686, 7.652], [2.094, 1.227, 5.644], [3.776, 6.607, 4.166], [7.503, 6.044, 6.216], [0.723, 8.337, 2.573], [8.201, 8.736, 9.015], [3.733, 4.939, 7.774], [5.412, 8.136, 5.045], [0.691, 0.134, 7.24], [2.229, 0.395, 3.574], [6.857, 5.811, 4.615], [8.452, 4.511, 7.48], [6.005, 8.741, 0.384], [4.607, 2.769, 6.316], [5.619, 7.132, 5.917], [2.242, 5.635, 2.492], [6.348, 3.639, 7.463], [2.801, 6.921, 2.729], [8.39, 7.177, 7.725], [6.968, 7.762, 5.374], [6.275, 7.558, 7.869], [7.074, 7.43, 0.38], [5.157, 5.172, 4.099], [2.916, 3.337, 0.132], [3.867, 2.106, 3.577], [1.463, 3.043, 1.322], [5.356, 8.544, 6.822], [2.457, 8.947, 6.601], [5.674, 1.97, 3.869], [5.042, 5.584, 2.636], [3.191, 8.541, 2.606], [6.598, 4.642, 1.226], [3.566, 6.814, 8.773], [2.506, 7.75, 4.561], [8.436, 3.76, 0.695], [8.98, 8.036, 1.105], [4.409, 0.603, 2.851], [1.61, 4.396, 8.355], [4.383, 1.605, 5.051], [6.802, 0.793, 1.504], [5.404, 3.584, 4.685], [7.202, 5.653, 8.143], [3.503, 7.848, 6.896]]}}, "structure_relaxed_by_dft": {"cubic_cell_side_angstrom": 9.045, "positions_angstrom": {"C": [[2.858, 0.831, 6.259], [7.625, 8.391, 4.761], [8.951, 0.327, 6.533], [5.617, 3.008, 1.91], [5.544, 7.959, 2.403], [6.814, 7.484, 2.425], [3.882, 8.768, 8.615], [2.538, 8.89, 0.052], [7.256, 1.44, 2.714], [1.153, 6.734, 6.86], [8.872, 8.336, 5.547], [2.075, 7.87, 1.012], [3.691, 4.91, 1.122], [7.037, 0.764, 4.912], [8.802, 1.679, 0.212], [1.311, 4.085, 1.47], [7.771, 4.11, 5.525], [0.56, 7.24, 5.646], [7.762, 3.725, 3.034], [0.705, 2.195, 8.148], [8.664, 6.552, 3.528], [4.188, 0.677, 5.565], [8.481, 3.831, 6.694], [3.603, 6.985, 6.238], [2.473, 6.075, 6.668], [4.534, 7.28, 1.501], [0.81, 1.002, 1.251], [2.212, 1.247, 0.618], [6.211, 1.057, 3.694], [4.859, 5.771, 1.583], [3.139, 7.645, 2.029], [5.178, 0.546, 6.705], [6.972, 5.361, 5.59], [1.903, 1.415, 3.476], [2.602, 4.673, 2.143], [5.65, 4.441, 7.519], [2.005, 1.93, 8.37], [7.907, 2.838, 0.691], [1.104, 4.734, 0.17], [5.488, 6.829, 7.96], [4.445, 7.458, 8.899], [4.507, 8.574, 4.63], [2.999, 2.315, 2.988], [7.179, 6.732, 1.192], [0.804, 8.502, 1.509], [4.851, 4.506, 4.889], [5.358, 1.672, 8.92], [3.518, 7.449, 4.792], [0.116, 2.638, 6.871], [9.023, 1.66, 5.921], [7.79, 3.228, 4.45], [8.9, 5.715, 2.421], [8.21, 1.793, 4.719], [8.55, 1.359, 3.262], [3.372, 1.754, 1.569], [6.405, 0.661, 0.321], [2.674, 3.807, 3.378], [0.262, 6.598, 7.88], [6.167, 5.553, 8.413], [6.182, 5.558, 0.867], [7.748, 7.595, 3.494], [0.689, 1.438, 2.655], [4.631, 2.49, 0.94], [4.416, 0.946, 7.985], [1.184, 4.048, 3.799], [6.551, 1.066, 6.357], [5.541, 5.125, 6.141], [3.93, 3.688, 0.272], [5.002, 6.505, 6.532], [5.141, 9.04, 3.334], [7.601, 0.378, 7.24], [0.486, 6.266, 4.624], [1.22, 5.135, 4.745], [2.76, 3.557, 5.881], [3.381, 4.252, 4.721], [0.261, 5.775, 0.026], [3.739, 3.042, 6.887], [7.774, 0.639, 8.715], [8.516, 6.122, 1.182], [3.194, 1.752, 7.436], [0.307, 4.341, 2.62], [2.325, 4.963, 5.662], [4.283, 4.021, 7.907], [7.095, 2.749, 2.017]], "H": [[1.574, 1.704, 4.45], [1.855, 6.937, 0.511], [3.766, 0.783, 1.78], [7.261, 8.387, 7.218], [3.136, 5.536, 0.426], [1.976, 2.868, 5.669], [7.236, 3.014, 8.909], [5.226, 3.696, 2.643], [0.783, 3.195, 4.327], [6.588, 2.153, 6.43], [1.831, 8.77, 8.258], [7.159, 4.634, 3.028], [5.857, 2.396, 8.303], [2.674, 5.697, 7.652], [2.07, 1.212, 5.661], [3.778, 6.608, 4.156], [7.498, 6.068, 6.229], [0.683, 8.315, 2.567], [8.202, 8.737, 9.022], [3.759, 4.939, 7.772], [5.402, 8.144, 5.035], [0.683, 0.135, 7.262], [2.253, 0.386, 3.584], [6.854, 5.83, 4.621], [8.458, 4.532, 7.5], [5.996, 8.729, 0.161], [4.617, 2.755, 6.318], [5.617, 7.129, 5.907], [2.262, 5.638, 2.489], [6.373, 3.637, 7.457], [2.806, 6.923, 2.746], [8.4, 7.17, 7.739], [6.967, 7.765, 5.386], [6.284, 7.547, 7.859], [7.068, 7.444, 0.384], [5.151, 5.199, 4.106], [2.914, 3.336, 0.124], [3.89, 2.102, 3.564], [1.459, 3.029, 1.347], [5.337, 8.545, 6.821], [2.455, 8.945, 6.616], [5.632, 1.977, 3.822], [5.045, 5.573, 2.634], [3.206, 8.536, 2.616], [6.619, 4.645, 1.227], [3.576, 6.813, 8.78], [2.498, 7.752, 4.562], [8.466, 3.746, 0.729], [8.994, 8.026, 1.055], [4.441, 0.603, 2.819], [1.684, 4.406, 8.372], [4.372, 1.61, 5.05], [6.591, 0.683, 1.408], [5.407, 3.586, 4.658], [7.214, 5.648, 8.139], [3.523, 7.852, 6.879]]}}, "run_times": ["melt and quenches on learned NEPs in LAMMPS, and an anneal on PET-MAD-S 1.6, 6 runs (140 atoms): 7,006 to 9,733 s each on 4 vCPUs (AMD EPYC).", "r²SCAN+rVV10 relaxation in VASP, 6 runs (140 atoms): 397 to 956 s each on 16 vCPUs (AMD EPYC, Intel Xeon).", "r²SCAN response to a field in VASP (140 atoms): 949 s on 16 vCPUs (AMD EPYC).", "r²SCAN+rVV10 force constants in VASP (140 atoms): 377 s on 16 vCPUs (AMD EPYC).", "r²SCAN+rVV10 elastic constants in VASP, 6 runs (140 atoms): 523 to 1,355 s each on 16 vCPUs (AMD EPYC, Intel Xeon).", "HSE06 levels in VASP, 4 runs (140 atoms): 63 to 524 s each on 16 vCPUs (AMD EPYC, Intel Xeon).", "r²SCAN optical spectrum in VASP, 4 runs (140 atoms): 354 to 544 s each on 16 vCPUs (AMD EPYC).", "r²SCAN response to a field in VASP, with no result, 3 runs: 41 to 69 s each on 16 vCPUs (AMD EPYC, Intel Xeon)."]}